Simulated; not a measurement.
{"series": "Ta on Sn's site in different crystals", "what_changes": "the host, in order of its band gap", "about": "These values are gathered from the members' own records, and the series may have further members that aren't given here. A pair of members is compared in the methods that have both. The methods disagree on it if two put it in opposite orders, each by more than any stated margin, and it's otherwise too close to tell if one is within that margin. Signs are counted likewise. A percentage is null where the mean size is within the margin. Agreement between methods doesn't show that they're right.", "quantities": [{"quantity": "the donor level, at which it stops being positive, in eV below the conduction-band bottom", "methods_and_checks": ["Each member is one guest atom in a supercell at one k-point, corrected for the cell's size, and usually by a larger cell in r²SCAN, which in narrow gaps has four. With VASP its structures were searched for in PBEsol and relaxed in r²SCAN, with rVV10 where that is named. The hybrids HSE06 and DD-RSH-CAM, in our DFT code, start mainly from those and from each other's, and r²SCAN's levels are set against HSE06's band edges, so the three aren't independent. Spin–orbit coupling is left out. Where an element has several sites, members may be on different ones. A value that isn't settled is left out, and the members' own records have further doubts. On 104 measured levels r²SCAN was 14% of the gap off on average, which passed our mark. It missed on 3d metals on a site and in Ge. On 105 measured levels HSE06 was 13% of the gap off on average, which passed our mark. It missed on 3d metals on a site, on interstitials and in Ge. On 98 measured levels DD-RSH-CAM was 16% of the gap off on average, which passed our mark. It missed on 3d metals on a site, on interstitials, in Ge, on single acceptors, on interstitial hydrogen and on 3d metals. The tests of the method as it's run here weren't blind: the calculation, and our rules for which values count, were refined after results on those cases had been seen, though nothing was fitted to them. In earlier blind tests against measurement, all three passed our mark on hydrogen and missed it on single donors, and r²SCAN passed it on 3d metals and missed it on single acceptors. A level in the gap is never negative, so the tally of signs says nothing here."], "members": [{"member": "SnO (P4/nmm)", "note": "A hydrogen-like model gives it in each method.", "r²SCAN+rVV10": 0.01, "HSE06": 0.01, "DD-RSH-CAM": 0.01}, {"member": "SnO2 (P4_2/mnm)", "note": "A hydrogen-like model gives it in each method.", "r²SCAN": 0.02, "HSE06": 0.03, "DD-RSH-CAM": 0.03}], "agreement": {"margin": 0.05, "all methods": {"on_each_member's_sign": {"agree": 0, "disagree": 0, "too_close_to_tell": 2}, "on_each_pair's_order": {"agree": 0, "disagree": 0, "too_close_to_tell": 1}}, "DD-RSH-CAM against HSE06": {"on_each_member's_sign": {"agree": 0, "disagree": 0, "too_close_to_tell": 2}, "on_each_pair's_order": {"agree": 0, "disagree": 0, "too_close_to_tell": 1}, "mean_difference": 0.0, "mean_absolute_difference_as_percent_of_the_mean_size": null, "mean_absolute_difference_in_changes_between_members_as_percent_of_their_mean_size": null}}}, {"quantity": "formation energy from the elements at 0 K, with the Fermi level in mid-gap, in eV", "methods_and_checks": ["The guest comes from its element at 0 K, and any atom that it replaces returns to its own, so no compound limits their chemical potentials. The Fermi level is in the middle of HSE06's gap, and each method has its own lowest charge there. The elements have r²SCAN's structures and magnetic orders in each method, but for weak moments and moves worth under 0.05 eV, and any change that r²SCAN found in a larger supercell is added in each. Unless it's noted otherwise, the r²SCAN and rev-vdW-DF2 values are VASP's, shifted by our DFT code's difference from it on single points in r²SCAN. The HSE06 value comes from the same code and supercells as its levels, with no dispersion forces. The rev-vdW-DF2 value comes from single points in VASP on r²SCAN's structures and spins, at each charge within 0.5 eV of the lowest in r²SCAN. HSE06's and rev-vdW-DF2's formation energies haven't been checked against measurements."], "members": [{"member": "SnO (P4/nmm)", "note": "The charge in mid-gap is +2 in r²SCAN+rVV10, +1 in HSE06, +1 in rev-vdW-DF2. HSE06's value rests on elemental Ta, and a hybrid is poorly suited to a metal with partly filled d bands.", "r²SCAN+rVV10": -0.26, "HSE06": -0.47, "rev-vdW-DF2": -0.13}, {"member": "SnO2 (P4_2/mnm)", "note": "HSE06's value rests on elemental Ta, and a hybrid is poorly suited to a metal with partly filled d bands.", "r²SCAN": -5.28, "HSE06": -5.31, "rev-vdW-DF2": -5.19}], "agreement": {"margin": 0.1, "all methods": {"on_each_member's_sign": {"agree": 2, "disagree": 0}, "on_each_pair's_order": {"agree": 1, "disagree": 0}}, "rev-vdW-DF2 against HSE06": {"on_each_member's_sign": {"agree": 2, "disagree": 0}, "on_each_pair's_order": {"agree": 1, "disagree": 0}, "mean_difference": 0.23, "mean_absolute_difference_as_percent_of_the_mean_size": 8.0, "mean_absolute_difference_in_changes_between_members_as_percent_of_their_mean_size": 4.5}}}]}